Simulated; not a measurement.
{"formula": "CaLaFeSbO6", "space_group": "P1", "property": "surface energy and band edges", "of": {"face": "(1 -1 1)", "terminations": ["O, with FeSb at 0.11 Å beneath it as cut", "O, with O at 0.48 Å and La at 0.73 Å beneath it as cut"]}, "method": {"name": "r²SCAN+U (U = 2.5 eV on Fe) on a slab", "program": "dft", "known_error": "Magnets with a gap are untested, and on ten faces of other crystals ionisation energies were on average 0.8 eV too low in r²SCAN and 0.4 eV off in HSE06, and up to 1.7 and 1.1 too low. No slab in those tests had a U."}, "notes": ["Those differ slightly, which adds to the error of any difference between the runs, and can by itself fail a check.", "The slab was started in the crystal's magnetic order, and no other was tried at the face.", "The band edges are the crystal's own, and leave out the face's states in the gap, which either side may hold.", "The moments are sizes, for each element's outermost atoms, however deep those lie. Each is within a sphere whose radius is about 0.4 of its atom's shortest bond, so a change in that bond at the face changes the value by that alone.", "The cut parts a slightly buckled plane of atoms, and a face that ends in the whole plane can have very different values.", "The cut breaks 7.1 La–O (2.38 to 2.79 Å), 5.7 Ca–O (2.34 to 2.87 Å), 5.7 Fe–O (2.16 to 2.20 Å) and 2.8 Sb–O (1.99 Å) bonds per nm², for the two new faces together.", "The slab's two sides differ, so its energy and stress are their means, and any pair of numbers is in the order of the terminations.", "The slab is bare and stoichiometric. A learned potential (PET-OMat) chose its cut and starting positions, from which r²SCAN+U relaxed it, with its middle held. A reconstruction may have been missed.", "The values leave out spin–orbit coupling.", "The remaining notes are on the crystal's structure and ground state.", "In our tests on oxides, the gap in r²SCAN with a U missed measured ones by 0.5 eV on average, and was about as often too wide as too narrow.", "r²SCAN+U can choose the wrong magnetic order, or give one to a crystal that really has none."], "caution": "Some of these results are doubtful; see the notes after them.", "structure": {"cell": {"a": 5.555, "b": 5.691, "c": 8.011, "alpha": 90.35, "beta": 90.38, "gamma": 91.66}, "sites": [["Ca", "1a", 0, 0, 0], ["Ca", "1a", 0.4909, 0.3951, 0.4963], ["La", "1a", 0.0164, 0.903, 0.4952], ["La", "1a", 0.5282, 0.4922, 0.9955], ["Fe", "1a", 0.0116, 0.4474, 0.2477], ["Fe", "1a", 0.5119, 0.9473, 0.7467], ["Sb", "1a", 0.0128, 0.4461, 0.7458], ["Sb", "1a", 0.5088, 0.9494, 0.245], ["O", "1a", 0.1054, 0.411, 0.9843], ["O", "1a", 0.208, 0.1707, 0.6902], ["O", "1a", 0.2272, 0.1438, 0.2922], ["O", "1a", 0.305, 0.6474, 0.6974], ["O", "1a", 0.3141, 0.6569, 0.2977], ["O", "1a", 0.4106, 0.9192, 0.0079], ["O", "1a", 0.5991, 0.9827, 0.4839], ["O", "1a", 0.7108, 0.2373, 0.1976], ["O", "1a", 0.7257, 0.2396, 0.7941], ["O", "1a", 0.7947, 0.7578, 0.1978], ["O", "1a", 0.8252, 0.7278, 0.8039], ["O", "1a", 0.908, 0.4774, 0.5096]], "relaxed_in": "r²SCAN+U (U = 2.5 eV on Fe)", "starting_structure": "a calculated one from the Materials Project", "slab": {"atoms": 200, "thickness_A": 18.0, "surface_cell": {"a": 7.84, "b": 17.94, "gamma": 89.8}}}, "values": {"mean_surface_energy_J_per_m2": 1.08, "ionisation_energy_eV": [4.81, 4.25], "electron_affinity_eV": [2.59, 2.04], "filled_surface_states_above_valence_top_eV": 0.27, "empty_surface_states_below_conduction_bottom_eV": 0.99, "mean_tensile_surface_stress_averaged_over_directions_N_per_m": 0.8, "outer_atoms_move_out_from_slab_middle_A": [{"O": {"least": 0.34, "greatest": 0.48}}, {"O": -0.18}], "moment_within_spheres_of_topmost_atoms_μB": [{"Fe": {"least": 3.14, "greatest": 3.63}}, {"Fe": {"least": 3.28, "greatest": 3.75}}], "their_moment_within_spheres_in_the_crystal_μB": [{"Fe": 3.42}, {"Fe": 3.43}]}, "ground_state": {"method": "r²SCAN+U", "program": "dft", "energy_above_hull_meV_per_atom": 21, "magnetic_order": "antiferromagnetic"}, "notes_on_the_results": {"notes": ["Relaxing forms new La–O bonds of 2.15 Å in place of severed ones.", "It moves O atoms by up to 2.0 Å, so the values are of a face that has rearranged, and may no longer end as it was cut.", "A calculation of the band edges in HSE06 failed.", "In the slab's middle, the orbitals that have a U started from the crystal's own filling. Near its faces they went on from a thinner slab's, which had started from that too. The free atoms were slightly shaken. Some or all of the outer Fe ions ended in another filling than the crystal's. The outer ions' other fillings weren't searched, and one may lie lower.", "Another cut of this face gives 1.09 J/m², as the mean of its two sides."]}, "run_times": {"this_property": ["The learned potential PET-OMat, first guess at the structure, which DFT may not use (40 atoms): 16 s on 4 vCPUs (AMD EPYC).", "The learned potential PET-OMat, screening and relaxations of candidate slabs, 5 runs: from 92 s (at most 96 atoms, 1 face) to 6.5 min (at most 96 atoms, 8 faces) on 16 vCPUs, summing to 19 min.", "r²SCAN+U single point, 22 runs (spin-polarised): from 25 s (40 atoms, 3×3×3 k-mesh) to 33 min (200 atoms, 6 k-points, cell with vacuum) on 16 vCPUs, summing to 2.6 h.", "r²SCAN+U single point, 5 runs (spin-polarised, cell with vacuum): from 15 min (120 atoms, 6 k-points) to 3.4 h (200 atoms, 28 k-points) on 32 vCPUs, summing to 6.7 h.", "r²SCAN+U relaxation in a fixed cell, 9 runs (spin-polarised): from 92 s (40 atoms, 30 k-points, 5 steps) to 27 min (120 atoms, 3 k-points, cell with vacuum, 21 steps) on 16 vCPUs, summing to 80 min.", "r²SCAN+U relaxation in a fixed cell, 2 runs (200 atoms, 6 k-points, spin-polarised, cell with vacuum): 16 min (9 steps) and 22 min (11 steps) on 32 vCPUs (AMD EPYC).", "r²SCAN+U single point with band energies (200 atoms, 8 k-points, bands at 17 k-points, spin-polarised, cell with vacuum): 35 min on 32 vCPUs (Intel Xeon).", "r²SCAN+U single point with band energies, 4 runs (spin-polarised): from 20 s (40 atoms, 16 k-points, bands at 1 k-point) to 71 min (200 atoms, 8 k-points, bands at 17 k-points, cell with vacuum) on 16 vCPUs, summing to 88 min.", "HSE06 single point with band energies (40 atoms, 16 k-points, bands at 1 k-point, spin-polarised): 2.9 min on 32 vCPUs (AMD EPYC).", "PBEsol+U single point, 2 runs (40 atoms, 8 k-points, spin-polarised): 16 to 50 s each on 4 vCPUs.", "PBEsol+U search for the lowest filling of the orbitals (40 atoms, 8 k-points, spin-polarised, light settings): 4.3 min on 4 vCPUs (Intel Xeon Platinum 8175M).", "HSE06 single point with band energies (40 atoms, 16 k-points, bands at 1 k-point, spin-polarised): 13 min on 32 vCPUs (AMD EPYC).", "HSE06 single point, with its SCF unconverged, 4 runs (120 atoms, 3 k-points, spin-polarised, cell with vacuum): 46 to 70 min each on 32 vCPUs (Intel Xeon), summing to 3.9 h.", "r²SCAN+U single point, 2 runs (6 k-points, spin-polarised, cell with vacuum): 39 min (120 atoms) and 2.0 h (200 atoms) on 32 vCPUs (Intel Xeon).", "r²SCAN+U relaxation in a fixed cell, with its SCF unconverged (80 atoms, 4 k-points, spin-polarised, cell with vacuum): 11 min on 16 vCPUs (AMD EPYC).", "r²SCAN+U relaxation in a fixed cell (80 atoms, 4 k-points, spin-polarised, cell with vacuum, 6 steps): 72 min on 32 vCPUs (Intel Xeon).", "r²SCAN+U single point, with its SCF unconverged, 5 runs (120 atoms, spin-polarised, cell with vacuum): from 25 min (6 k-points) to 6.8 h (35 k-points) on 32 vCPUs, summing to 12 h.", "r²SCAN+U single point, out of memory, 2 runs (120 atoms, spin-polarised, cell with vacuum): 7 s (6 k-points) and 58 s (35 k-points) on 32 vCPUs.", "HSE06 single point (80 atoms, 4 k-points, spin-polarised, cell with vacuum): 5.2 h on 32 vCPUs (Intel Xeon).", "Together these used 1157 vCPU-hours.", "These runs were for 8 cuts of its faces together."]}}